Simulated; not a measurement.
{"property": "adsorption energy", "adsorbate": "HfF4", "adsorbate_name": "hafnium tetrafluoride", "adsorbate_formula": "F4Hf", "surface": "dried amorphous SiO₂, with strained, exposed Si and 1.4 free OH per nm²", "series": ["Adsorption of compounds of Hf on dried amorphous SiO₂, with strained, exposed Si and 1.4 free OH per nm², changing the ligands", "Adsorption of the compounds MF4 on dried amorphous SiO₂, with strained, exposed Si and 1.4 free OH per nm², changing the central atom M", "Adsorption of HfF4 on amorphous SiO₂, changing how the surface is ended"], "definition": "The energy of the slab with one adsorbate, less those of the relaxed clean slab and the free adsorbate, so that a negative one means binding. It has no zero-point, thermal or spin–orbit term.", "method": "Plane-wave PAW DFT, with a dipole correction and Gaussian smearing of 0.01 eV, extrapolated to none. r²SCAN+rVV10 relaxed the slabs at a cutoff of 570 eV with the Γ point. rev-vdW-DF2, RPBE-D3, HSE06-D3 and ωB97M-V are self-consistent single points on those structures, at 510 eV (570 for ωB97M-V). D3 is the dftd3 library's, with zero damping for RPBE and Becke–Johnson damping for HSE06. The free adsorbate is in a box, at Γ. The DFT code's cutoffs are the middle of a smooth edge, and its single points have its search for lower electronic states. The slab's runs have no spin, and that with the adsorbate was tested for a magnetic state.", "slab": "The slab was cut from a glass that the learned potential PET-MAD-S 1.6 quenched from the melt, and that r²SCAN+rVV10 relaxed to zero stress. Its lower part is held, and the cut bonds there are capped with H or OH. That potential chose which silanols to condense, and annealed the top, and r²SCAN+rVV10 then chose among several forms. Its cell has 58 O, 29 Si and 8 H, and one adsorbate on one side, which is 0.69 per nm².", "search": "The learned potential PET-MAD with D3 and another learned potential proposed poses from 208 starts and 48 further moves. DFT took a few steps in 16 trials, and went on to relax 4. The search was for the whole molecule, and didn't look for its reactions, whose products may lie much lower. Starts were put in contact, so a barrier may lie between the gas and a structure here.", "known_errors": "Against 14 measured energies of small molecules on hydroxylated silica, r²SCAN+rVV10 failed our check. It missed them by 0.51 eV on average (95% of their mean), mostly binding too strongly, and changes between like cases by 0.30 eV (326%). The other methods' errors in the energies were 83% in rev-vdW-DF2, 78% in RPBE-D3, 101% in HSE06-D3 and 93% in ωB97M-V. All but one of those cases set a powder against the best site of a small patch of glass, which has deep hollows and strained Si. They leave out additions across a Si–O bond, by a rule made after the first results. On quartz, the one crystal, r²SCAN+rVV10's error was 5%. None of those adsorbates had F or Hf. In 76 adsorptions of molecules on silicon and, less often, its oxide and nitride, mostly weak ones, the mean differences from our values corrected to CCSD(T) were 8% (0.05 eV) for r²SCAN+rVV10, 10% for rev-vdW-DF2, 12% for ωB97M-V, 15% for RPBE-D3 and 17% for HSE06-D3. In 70 random cases, two searches that were at least as thorough as this one differed by over 0.05 eV in five (by up to 1.2 eV, or about 50%), and in a sixth only one of them found a minimum with the molecule whole. So a lower structure is missed in a few per cent or more. In 25 cases, 1.3 to 2 times the area moved the energy by 0.02 eV on average (1%), and 0.19 at most. In 27 cases on nine crystalline faces, a slab half as thick again moved it by 0.01 eV on average (1%) and 0.08 at most, but on rutile TiO₂(110) the thickness moved it by up to 0.3 eV (12%). ", "notes": ["This is one patch of 1.5 nm² of one glass, whose sites differ from each other and from other patches'. It has strained small rings, and hollows about 5 Å deep. Its two silanols are a vicinal pair, with no hydrogen bond. One top Si is strongly flattened, and may be unusually reactive.", "The energies here count from a higher, metastable form."], "doubts": ["Some of these results are doubtful; see the notes after them."], "lower_product_from_another_start": {"about": "So in r²SCAN+rVV10 the whole adsorbate is at best metastable. The barrier to this wasn't calculated and may be high, and other products may lie lower.", "binding": "It is split into F2Hf (bonded to the surface's O) and 2 × F (bonded to the surface's Si). Within the adsorbate 2 Hf–F bonds opened. Within the slab 2 Si–O bonds opened.", "energy_from_the_same_zero_eV": {"r²SCAN+rVV10": -4.75, "rev-vdW-DF2": -4.1, "RPBE-D3": -3.95, "HSE06-D3": -4.67, "ωB97M-V": -4.67}}, "in_r²SCAN+rVV10": {"geometry": {"about": "A bond here is a distance within 0.4 Å of the sum of two covalent radii, or 0.3 Å with H.", "binding": "Its Hf is bonded to 3 O of the surface; 1 of its F is bonded to 1 Si of the surface.", "bonds_to_the_surface": {"adsorbate Hf (which had bonds to 4 F) to surface O (which had bonds to 2 Si)": {"ang": [2.21, 2.33], "bond_index_ICOBI": [0.38, 0.28]}, "adsorbate F (which had bonds to 1 Hf) to surface Si (which had bonds to 4 O)": {"ang": [1.67], "bond_index_ICOBI": [0.51]}, "adsorbate Hf (which had bonds to 4 F) to surface O (which had bonds to 1 H and 1 Si)": {"ang": [2.4], "bond_index_ICOBI": [0.29]}}, "height_of_its_lowest_F_over_the_outermost_O_ang": -1.64, "its_most_changed_bonds_free_and_adsorbed_ang": {"Hf–F": [[1.886, 2.33], [1.886, 1.934], [1.886, 1.904], [1.886, 1.896]]}, "largest_move_in_the_slab_but_for_H_ang": {"O": 0.51}, "shortest_distance_to_its_periodic_images_ang": 8.73}, "parts_of_the_energy_eV": {"straining_the_slab": 1.74, "straining_the_adsorbate": 2.18, "joining_the_two_in_those_shapes": -6.55}, "rVV10's_term_within_the_whole_eV": -0.45, "bader_charges_e": {"net_on_the_adsorbate's_atoms": -0.18, "at_its_closest_bonds_before_and_after": {"surface O (which had bonds to 2 Si)": [-1.66, -1.61], "adsorbate F (which had bonds to 1 Hf)": [-0.69, -0.84], "surface Si (which had bonds to 4 O)": [3.31, 3.34], "adsorbate Hf (which had bonds to 4 F)": [2.78, 2.81]}}, "dipole_of_the_free_adsorbate_debye": 0.01, "shift_of_the_vacuum_level_on_adsorption_eV": -0.01, "vibrations": {"about": "Harmonic and unscaled. The slab is fixed but for atoms bonded to the adsorbate (unless 6.5 or more times as heavy as their partner), so some modes are partly the slab's. The zero-point change is with all of it fixed. The adsorbed list has only modes with over 12% of their kinetic energy on the adsorbate, so it may lack the Hf–O stretching against the surface, in which mostly the slab's lighter atom moves. Modes against the surface are rough, and those under 100 cm⁻¹ aren't listed.", "free_per_cm": [682, 663, 661, 661, 173, 173, 164, 163, 163], "adsorbed_per_cm": [740, 652, 635, 614, 596, 585, 571, 350, 339, 294, 268, 250, 226, 198, 189, 154, 137, 116], "change_of_zero_point_energy_on_adsorption_eV": 0.06}, "structure": {"about": "In Å, from the slab's nearest atom, with z along the outward normal.", "cell_ang": [[12.048, 0.0, 0.0], [-0.184, 12.041, 0.0], [0.0, 0.0, 31.0]], "adsorbate": ["Hf 1.28 2.49 0.94", "F 0.71 3.73 -0.43", "F 3.10 1.95 0.82", "F 0.90 0.23 1.39", "F 0.80 2.79 2.75"], "nearest_atoms_of_the_slab": ["Si 0.00 0.00 0.00", "O -0.72 1.62 0.54", "O 0.99 1.13 -0.93", "O 2.33 4.62 1.28", "O 0.90 -1.31 -0.53", "O 0.23 6.00 0.71", "Si 1.83 6.00 0.46", "O 2.26 5.82 -1.11", "O -0.26 2.79 -2.75", "Si -1.29 5.41 0.34", "Si 1.03 1.84 -2.41", "O -1.79 3.91 0.84", "O -1.52 -0.72 0.17", "O 2.38 2.70 -2.55", "O -1.41 5.54 -1.28", "H 3.07 4.68 1.90", "Si -2.10 2.42 0.20", "O 4.71 1.52 -2.13", "O -2.45 2.77 -1.34", "O 4.32 4.22 -1.68", "Si -1.73 2.14 -2.62", "Si 3.98 2.90 -2.61", "Si 2.12 -1.80 -1.49", "O 3.14 -0.61 -1.91", "Si 3.79 5.77 -1.63"]}}, "orbital_levels_from_the_vacuum_eV": {"about": "A thin slab's edges differ from a thick crystal's, and may be those of either face. An empty level within 1.2 eV of the vacuum is left out.", "r²SCAN+rVV10": {"clean_slab_over_the_whole_zone": {"highest_filled": -8.0, "lowest_empty": -2.19}, "free_adsorbate": {"highest_filled": -10.6, "lowest_empty": -1.22}, "with_the_adsorbate_on_the_mesh": {"highest_filled": -8.21, "lowest_empty": -2.13, "shares_of_those_on_the_adsorbate": [0.0, 0.05]}}, "HSE06": {"clean_slab_over_the_whole_zone": {"highest_filled": -8.93, "lowest_empty": -2.01}, "free_adsorbate": {"highest_filled": -11.78, "lowest_empty": -1.29}, "with_the_adsorbate_on_the_mesh": {"highest_filled": -9.14, "lowest_empty": -1.96, "shares_of_those_on_the_adsorbate": [0.01, 0.06]}}}, "notes_on_the_results": {"doubts": ["It counts as whole, but has 1 Hf–F bond stretched by over 18%, and so has gone part of the way to a reaction."]}, "runs_below": "They are those on the slab with its adsorbate, and any that ran out of memory. The references' had like inputs, and are left out with their warnings. The first steps were stopped after six on purpose, which the DFT code can call a failure.", "run_times": ["relaxations with a learned potential, and not DFT (100 atoms): 33 s on one shared H100.", "search for poses with the learned potential PET-MAD-S 1.6.0 and D3 (100 atoms): 1,224 s on 16 vCPUs (AMD EPYC).", "r²SCAN+rVV10 first steps from several poses in the DFT code, 5 runs (100 atoms): 100 to 472 s each on 8 vCPUs (AMD EPYC, Intel Xeon).", "r²SCAN+rVV10 relaxation, 4 runs (100 atoms): 34 to 137 s each on 8 vCPUs (AMD EPYC, Intel Xeon).", "r²SCAN+rVV10 forces at displaced structures, for vibrations, in the DFT code (100 atoms): 1,371 s on 8 vCPUs (AMD EPYC).", "r²SCAN+rVV10 single point (100 atoms): 358 s on 8 vCPUs (Intel Xeon).", "run in the DFT code that needed more memory, 3 runs: 140 to 648 s each on 8 vCPUs (AMD EPYC, Intel Xeon).", "r²SCAN+rVV10 single point (100 atoms): 205 s on 16 vCPUs (Intel Xeon).", "rev-vdW-DF2 and RPBE single points, 2 runs (100 atoms): 58 to 115 s each on 8 vCPUs (Intel Xeon).", "HSE06 single point, 2 runs (100 atoms): 524 to 592 s each on 8 vCPUs (Intel Xeon).", "ωB97M-V single point, 2 runs (100 atoms): 346 to 924 s each on 16 vCPUs (AMD EPYC, Intel Xeon)."]}